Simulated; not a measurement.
{"formula": "CaScF5", "space_group": "Immm", "property": "spin–orbit splittings at the band edges", "method": {"name": "r²SCAN with spin–orbit coupling", "program": "dft", "known_error": "In our tests on 11 semiconductors with no atom heavier than tellurium, r²SCAN's split-off energies were typically 5% under the measured ones (in Carrier and Wei, arXiv:cond-mat/0403409), while its gaps are usually too narrow, and its spin splittings have had only one test against measurement (Sakano et al., arXiv:1205.3005)."}, "notes": ["The bands, and so the gap, were made self-consistent with spin–orbit coupling, with no atom moved.", "The crystal has an inversion, which with time reversal keeps every level twofold, so no band's spins are split.", "The remaining notes are on the crystal's structure and ground state.", "The gap of a halide in r²SCAN is typically 25 to 35% too narrow, by our tests."], "structure": {"cell": {"a": 3.984, "b": 6.712, "c": 8.342}, "sites": [["Ca", "2a", 0, 0, 0], ["Sc", "2c", 0.5, 0.5, 0], ["F", "2d", 0.5, 0, 0.5], ["F", "4h", 0, 0.3028, 0.5], ["F", "4i", 0, 0, 0.2619]], "relaxed_in": "r²SCAN", "starting_structure": "a calculated one from the Alexandria database"}, "values": {"r²SCAN_gap_without_the_coupling_eV": 7.23, "r²SCAN_gap_with_the_coupling_eV": 7.23, "valence_top_at": "Γ", "conduction_bottom_at": "Γ", "valence_spin_splitting_meV": 0, "valence_spin_splitting_coefficient_α_eV_Å": 0, "conduction_spin_splitting_meV": 0, "conduction_spin_splitting_coefficient_α_eV_Å": 0}, "ground_state": {"method": "r²SCAN", "program": "dft", "energy_above_hull_meV_per_atom": 56, "magnetic_order": "none"}, "notes_on_the_results": {"notes": ["Without the coupling, neither edge is a threefold level that lies clear of the other bands, so no split-off energy is given."]}, "run_times": {"this_property": ["r²SCAN+SOC single point with band energies (7 atoms, 96 k-points, with a search for the band edges over many further k-points): 6 s on 16 vCPUs (AMD EPYC)."]}}